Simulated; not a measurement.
{"formula": "Zr6In5Al", "space_group": "Immm", "property": "plasma frequency and Fermi velocity", "method": {"name": "r²SCAN", "program": "The DFT code and BoltzTraP2 26.3.1", "known_error": "In our tests on 28 metals, its plasma frequencies missed the measured ones by 13% in the median and were mostly too high, most of all in the magnets Fe and FeSn, at 1.7 and 2.6 times the measured."}, "notes": ["BoltzTraP2 interpolated the bands from 903 irreducible k-points. The sums over the Fermi surface are at 300 K, without spin–orbit coupling. The plasma frequency is Drude's, unscreened. All electrons are taken to have one mean free path λ, which isn't calculated. Correlations that make electrons heavier are left out."], "values": {"plasma_frequency_eV": 4.21, "rms_fermi_velocity_1e5_m_per_s": 5.24, "resistivity_times_mean_free_path_1e-16_ohm_m2": 15.3, "lowest_plasma_frequency_eV": 3.45, "highest_plasma_frequency_eV": 4.56, "resistivity_times_mean_free_path_along_best_axis_1e-16_ohm_m2": 12.9, "resistivity_times_mean_free_path_along_worst_axis_1e-16_ohm_m2": 21.6}, "structure": {"cell": {"a": 4.422, "b": 8.807, "c": 13.247}, "sites": [["Zr", "4g", 0, 0.2635, 0], ["Zr", "8l", 0, 0.2438, 0.3347], ["In", "2b", 0, 0.5, 0.5], ["In", "4i", 0, 0, 0.1627], ["In", "4j", 0.5, 0, 0.3322], ["Al", "2c", 0.5, 0.5, 0]], "relaxed_in": "r²SCAN", "starting_structure": "a calculated one from the Alexandria database"}, "ground_state": {"method": "r²SCAN", "program": "dft", "energy_above_hull_meV_per_atom": 16, "magnetic_order": "none"}, "notes_on_the_results": {"notes": ["The plasma frequency is 4.56 eV along a, 4.53 along c and 3.45 along b, with a root mean square of 4.21.", "The resistivity times λ is 12.9 × 10⁻¹⁶ Ω m² along a, 13.8 along c and 21.6 along b, with a harmonic mean of 15.3."]}, "run_times": {"this_property": ["r²SCAN single point with band energies, 7 runs (12 atoms, 189 k-points): from 6 s (bands at 60 k-points) to 37 s (bands at 903 k-points) on 16 vCPUs (AMD EPYC), summing to 2.1 min.", "BoltzTraP2, band interpolation and Boltzmann transport, 4 runs (12 atoms, 8 bands): from 3 s (60 irreducible k-points) to 6 s (903 irreducible k-points) on 4 vCPUs (AMD EPYC), summing to 16 s.", "Together these used 35 vCPU-minutes."]}}